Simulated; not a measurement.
{"formula": "Ta4AlC3", "space_group": "P6_3/mmc", "property": "the elastic constants, and the bulk, shear and Young's moduli, in HSE06+D3", "method": {"name": "small strains in HSE06, starting from the crystal as relaxed in HSE06+D3", "program": "dft", "run_in": "HSE06+D3", "as_run": ["The DFT code strained the relaxed crystal in HSE06+D3. Its stresses are corrected for a coarse k-mesh by runs of r²SCAN+rVV10. r²SCAN+rVV10 has next to no gap there, so a second coarse mesh checks that correction."], "in_general": "The crystal is relaxed in HSE06, with D3 dispersion if its ground state is in HSE06+D3 or has layers, chains or molecules, and strained slightly along each independent direction, in its magnetic order. Each cell's atoms are relaxed on a coarse k-mesh, and r²SCAN's change of stress on a fine one corrects for that, except in magnetic, correlated or nearly gapless insulators. The moduli are Hill's means at 0 K. The DFT code relaxes the crystal and each strained cell's atoms, and gives the stresses. Our own scripts combine them and fit the constants.", "caveats": ["Two forms have this group. This is β, with some Ta in trigonal prisms of C, and α is calculated apart."]}, "notes": ["The DFT code strained the relaxed crystal in HSE06+D3. Its stresses are corrected for a coarse k-mesh by runs of r²SCAN+rVV10. r²SCAN+rVV10 has next to no gap there, so a second coarse mesh checks that correction."], "structure": {"cell": {"a": 3.049, "c": 24.292}, "sites": [["Ta", "4f", "1/3", "2/3", 0.0547], ["Ta", "4f", "1/3", "2/3", 0.6601], ["Al", "2c", "1/3", "2/3", 0.25], ["C", "2a", 0, 0, 0], ["C", "4e", 0, 0, 0.1103]], "relaxed_in": "HSE06+D3", "starting_structure": "a calculated one from the Materials Project"}, "values": {"bulk_modulus_in_HSE06+D3_in_GPa": 278, "shear_modulus_in_HSE06+D3_in_GPa": 179, "Young's_modulus_in_HSE06+D3_in_GPa": 443}, "notes_on_the_results": {"notes": ["Elastic constants in GPa (atoms relaxed under strains of about 2%, x along a and y in the plane of a and b): C₁₁ = 537, C₁₂ = 157, C₁₃ = 155, C₃₃ = 499, C₄₄ = 169.", "A polycrystal, by Hill's mean: bulk modulus 278 GPa, shear modulus 179 GPa, Young's modulus 443 GPa, Poisson's ratio 0.24.", "With 162 k-points on the coarse mesh in place of 64, the bulk and shear moduli are 278 and 179 GPa, and single strains' stiffnesses move by up to 1%.", "Held at HSE06+D3's lattice and not its own, and with its atoms relaxed, r²SCAN+rVV10 gives a bulk modulus of 295 GPa and a shear modulus of 175 GPa."], "on_the_method": {"caveats": ["With 162 k-points on the coarse mesh in place of 64, the bulk and shear moduli are 278 and 179 GPa, and single strains' stiffnesses move by up to 1%."]}}, "run_times": {"this_calculation": ["r²SCAN+rVV10 relaxation in a fixed cell for the elastic constants, 5 runs (16 atoms, 1,083 k-points): from 21 s (5 steps) to 83 s (6 steps) on 16 vCPUs, summing to 4.0 min.", "HSE06+D3 relaxation in a fixed cell for the elastic constants, 4 runs (16 atoms, 64 k-points): from 75 s (6 steps) to 4.0 min (5 steps) on 16 vCPUs, summing to 12 min.", "r²SCAN+rVV10 single point for the elastic constants, 6 runs (16 atoms): from 10 s (64 k-points) to 15 s (162 k-points) on 4 vCPUs (Intel Xeon), summing to 81 s.", "r²SCAN+rVV10 single point for the elastic constants, 6 runs (16 atoms): from 5 s to 20 s (both of those: 1,083 k-points) on 16 vCPUs, summing to 59 s.", "HSE06+D3 single point for the elastic constants, 4 runs (16 atoms, 162 k-points): 83 s to 4.1 min each on 16 vCPUs, summing to 11 min.", "Together these used 7.4 vCPU-hours."]}}